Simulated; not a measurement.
{"formula": "Mg2OSe", "space_group": "Pmmn", "property": "point defect", "of": {"defect": "Cl on O's site"}, "method": {"name": "HSE06 supercell at one k-point, with the atoms held where r²SCAN left them after a search in PBEsol, and corrected for its size", "program": "VASP 6.6.1, with our DFT code for the band gap and the permittivities, and pydefect 0.10.1 for the correction"}, "notes": ["Charges from +1 to −1 were calculated, in a supercell of 64 atoms whose images lie 10.9 Å apart. There, at one mean-value k-point, away from Γ, VASP relaxed eleven defect structures with PBEsol, and then, with r²SCAN, the best at each charge that the defect held. A relaxation stops, often at its first step in the second functional, once it is predicted to gain under 4 meV more in the first or 8 meV in the second, and that gain is counted. One that runs out of steps may have up to 50 meV left. The size correction (after Kumagai and Oba) uses a static permittivity of 12.6 to 15.2 by axis.", "Only the nearest neighbours are listed, so longer bonds may be left out.", "The remaining notes are on the crystal's structure and ground state.", "The gap in r²SCAN is typically 20 to 30% too narrow, by our tests."], "caution": "Some of these results are doubtful; see the notes after them.", "values": {"host_band_gap_eV": 3.57, "stable_charges": [1, 0], "transition_levels": [{"charges": "+1/0", "above_valence_band_eV": 3.55, "below_conduction_band_eV": 0.02, "kind": "shallow donor"}]}, "structure": {"origin_choice": 2, "cell": {"a": 3.684, "b": 4.047, "c": 8.092}, "sites": [["Mg", "2a", 0.25, 0.25, 0.1697], ["Mg", "2b", 0.25, 0.75, 0.4538], ["O", "2a", 0.25, 0.25, 0.4237], ["Se", "2a", 0.25, 0.25, 0.8339]], "relaxed_in": "r²SCAN", "starting_structure": "a calculated one from the Alexandria database"}, "ground_state": {"method": "r²SCAN", "program": "our DFT code", "energy_above_hull_meV_per_atom": 71, "magnetic_order": "none"}, "notes_on_the_results": {"notes": ["VASP then ran HSE06 on two of the defect's structures and on the perfect cell, with the atoms held. Those are the states that were stable in r²SCAN or might become so, and the hybrid hasn't tested any other charge. The valence-band top is the perfect cell's highest level, moved by r²SCAN's step from its k-point to the true top, and the gap of 3.6 eV is HSE06's by our DFT code.", "As the Fermi level rises through the gap, the defect's charge goes from +1 to 0. (+1/0) is shallow: no deeper state of its electron was found, and a hydrogen-like model with a calculated band mass of 0.26 free-electron masses binds it by roughly 0.018 eV. No negative state was found to be stable in the gap.", "Counting from the valence-band top, the study from r²SCAN's energies, in the same gap, has (+1/0) shallow, about 0.018 eV from the conduction-band bottom by a hydrogen-like model.", "At a charge of +1, it has 5 Mg at 2.36 to 2.53 Å, where O had 5 Mg at 2.04 to 2.09 Å.", "In HSE06 some of the charge is in a band at a charge of 0, so that state is left out.", "At a charge of −1 the extra electrons spread widely from each of the search's usual starting structures that settled in PBEsol, whose conduction band lies too low. So four distorted starting structures were relaxed again at a k-point where that band lies 0.50 eV higher. The lowest structure that kept those electrons localised was relaxed in r²SCAN at the usual k-point, and kept them there too.", "These further numbers aren't settled. A state at a charge of 0 isn't counted, since some of the charge is in a band. If it is counted, then by HSE06's own states, at +1 and 0, (+1/0) lies 0.50 eV inside the conduction band. The energy of so spread an electron depends on the cell. At its one k-point, the perfect crystal's lowest empty level lies 0.87 eV above the conduction-band bottom, and the electron gains up to 0.14 eV by exchange with itself.", "A shallow level's depth isn't the hybrid's own, since the model takes its mass and permittivity from the study in r²SCAN. HSE06 often makes so wide a gap too narrow, by a few tenths of an eV or, in the widest, by over 2 eV, so levels may lie further from one edge or both than is given, and one just inside the true gap may be missed."], "on_the_method": {"known_error": "Twenty donors' levels were 0.13 eV from measured ones on average, but the eight deeper than 0.1 eV were 0.3 off and the worst 1.2."}}, "run_times": {"this_property": ["Our DFT code, r²SCAN single point (8 atoms, 72 k-points): 5 s on 4 vCPUs (Intel Xeon 6975P-C).", "Our DFT code, HSE06 single point with band energies (8 atoms, 75 k-points, bands at 3 k-points): 28 s on 16 vCPUs (Intel Xeon).", "Our DFT code, r²SCAN single point with band energies (8 atoms, 160 k-points, bands at 4 k-points): 5 s on 4 vCPUs (AMD EPYC 9R45).", "Our DFT code, r²SCAN DFPT Γ-point phonons, permittivity and Born charges with their ground state (8 atoms, 72 k-points, 500-point k-mesh for the density and further k-points of its own for the field's response): 26 s on 16 vCPUs (AMD EPYC).", "pydefect, finite-size charge corrections, 12 runs: 2 to 3 s each on 4 vCPUs (AMD EPYC), summing to 30 s.", "Its runs, timed or not, include those on the perfect crystal, and the semilocal search for the defect's structures."]}}